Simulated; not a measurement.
{"formula": "MgCdS2", "space_group": "P1", "property": "orbital make-up of the electronic states", "method": {"name": "r²SCAN, with Löwdin's projections of the states", "program": "our DFT code", "known_error": "In our tests on 61 crystals, our DFT code and VASP agreed within 0.05 eV on a centre and 1 point on a share nine times in ten, but another choice of orbitals often changes a share by 10 to 60% of itself, and typically moves a centre by 0.1 eV, or by 0.3 for an early metal's d and 0.7 for a metal's p."}, "notes": ["Our DFT code projects the states on free atoms' orbitals, made orthogonal by Löwdin's method, and our own script averages over energy, so counts and shares are approximate.", "A shell's centre is the mean energy of the middle 80% of its filled states, over all its element's atoms, and its marks are the means around their 10% and 90% points. Its count includes its share of the bonds, so a formally empty shell has one too.", "In our tests against measurement (in arXiv:1505.05245 and arXiv:2007.11150), r²SCAN put the d states of Zn and Cd 1.6 to 3.2 eV too high.", "Energies are from the valence-band top, and states are counted down to −17 eV. A shell may have gaps between its marks, so its centre is a mean and needn't be a level. Weight in a distant band can pull a mark far out, and the centre too.", "The shares of the highest filled and the lowest empty state are means over any states that are degenerate with them. Those within 0.3 eV can differ, since a flatter band nearby can outweigh that state.", "The remaining notes are on the crystal's structure and ground state.", "The gap in r²SCAN is typically 20 to 30% too narrow, by our tests."], "caution": "Some of these results are doubtful; see the notes after them.", "values": {"filled_shells": {"Cd 4d": {"electrons_per_atom": 10.0, "centre_eV": -7.38, "lower_mark_eV": -7.6, "upper_mark_eV": -7.0}, "S 3p": {"electrons_per_atom": 5.3, "centre_eV": -1.73, "lower_mark_eV": -3.7, "upper_mark_eV": -0.5}}, "shares_within_0.3_eV_of_the_valence_band_top_percent": {"S 3p": 93, "Cd 4d": 4, "the rest": 3}, "shares_within_0.3_eV_of_the_conduction_band_bottom_percent": {"S 3p": 11, "the rest": 89}, "shares_of_the_highest_filled_state_percent": {"S 3p": 94, "Cd 4d": 4, "the rest": 2}, "shares_of_the_lowest_empty_state_percent": {"S 3p": 5, "the rest": 95}}, "structure": {"cell": {"a": 3.89, "b": 6.498, "c": 7.406, "alpha": 90.16, "beta": 90.42, "gamma": 97.94}, "sites": [["Mg", "1a", 0, 0, 0], ["Mg", "1a", 0.2773, 0.5836, 0.7134], ["Cd", "1a", 0.5243, 0.5, 0.1691], ["Cd", "1a", 0.7722, 0.0801, 0.4673], ["S", "1a", 0.3329, 0.3375, 0.4705], ["S", "1a", 0.4914, 0.89, 0.1825], ["S", "1a", 0.8361, 0.8197, 0.7114], ["S", "1a", 0.9968, 0.3752, 0.9681]], "relaxed_in": "r²SCAN", "starting_structure": "a calculated one from the Alexandria database"}, "ground_state": {"method": "r²SCAN", "program": "our DFT code", "energy_above_hull_meV_per_atom": 84, "magnetic_order": "none"}, "notes_on_the_results": {"notes": ["The rest of the states lies in shells that aren't named, such as most elements' outer s, or in no orbital, as between the atoms. At the conduction-band bottom it is so large that the named shells are a poor description. Most metals' empty p shells aren't projected on, so their neighbours' counts and shares take in part of that weight.", "The remaining notes are on the crystal's structure and ground state.", "Another structure of this formula, one built by analogy in space group P-4m2, lies 66 meV per atom below the crystal."]}, "run_times": {"this_property": ["Our DFT code, r²SCAN single point with density of states (8 atoms, 112 k-points, 1,080-point k-mesh for the density of states): 29 s on 16 vCPUs (AMD EPYC)."]}}